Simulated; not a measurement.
{"formula": "Tb2Cu2In", "space_group": "P4/mbm", "property": "surface energy and work function", "of": {"face": "(1 0 0)", "termination": "Tb, with Cu at 0.41 Å beneath it as cut"}, "method": {"name": "r²SCAN on a slab", "program": "our DFT code", "known_error": "In our r²SCAN tests, work functions were 0.2 eV too low on average and up to 0.7 (37 faces of 16 crystals), and five elements' mean surface energies within 21% of measurement; compounds' are untested."}, "notes": ["The surface stress is rough: in our test on one face of a metal, it went from 0.8 to 1.9 N/m with the mesh and the thickness.", "The cut breaks 14.3 Tb–Cu (2.88 Å), 14.3 Tb–In (3.34 Å) and 7.1 Cu–In (3.00 Å) bonds per nm², for the two new faces together.", "The slab is bare and stoichiometric. A learned potential (PET-OMat) chose its cut and starting positions, from which r²SCAN relaxed it. A reconstruction may have been missed, and no other thickness was tried.", "The remaining notes are on the crystal's structure and ground state.", "Tb is calculated as trivalent, with its 4f electrons held in the core, so their moment and levels are left out. Its PAW file is pslibrary's, regenerated with an added f projector that was set by agreement with VASP."], "values": {"surface_energy_J_per_m2": 1.39, "work_function_eV": 3.11, "tensile_surface_stress_averaged_over_directions_N_per_m": 0.8, "outer_atoms_move_out_from_slab_middle_A": {"Tb": -0.17}}, "structure": {"cell": {"a": 7.516, "c": 3.723}, "sites": [["Tb", "4g", 0.1739, 0.6739, 0], ["Cu", "4h", 0.3808, 0.8808, 0.5], ["In", "2b", 0, 0, 0.5]], "relaxed_in": "r²SCAN", "starting_structure": "a calculated one from the Materials Project", "slab": {"atoms": 20, "thickness_A": 15.0, "surface_cell": {"a": 3.72, "b": 7.52, "gamma": 90.0}}}, "ground_state": {"method": "r²SCAN", "program": "our DFT code", "energy_above_hull_meV_per_atom": 0, "magnetic_order_without_4f_moments": "none"}, "run_times": {"this_property": ["The learned potential PET-OMat, first guess at the structure, which DFT may not use (10 atoms): 9 s on 4 vCPUs (Intel Xeon).", "The learned potential PET-OMat, screening and relaxations of candidate slabs, 3 runs (at most 112 atoms): from 28 s (1 face) to 3.0 min (10 faces) on 16 vCPUs, summing to 4.3 min.", "Our DFT code, r²SCAN relaxation in a fixed cell, 5 runs (cell with vacuum): from 52 s (20 atoms, 50 k-points, 5 steps) to 6.5 min (60 atoms, 20 k-points, 5 steps) on 16 vCPUs (Intel Xeon), summing to 14 min.", "Our DFT code, r²SCAN single point, 9 runs: from 17 s (10 atoms, 1,170 k-points) to 6.8 min (60 atoms, 45 k-points, cell with vacuum) on 16 vCPUs, summing to 16 min.", "Together these used 8.9 vCPU-hours.", "These runs were for 5 cuts of its faces together."]}}